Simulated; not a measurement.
{"formula": "NiAlTe", "space_group": "R3m", "property": "orbital make-up of the electronic states", "method": {"name": "r²SCAN+rVV10, with Löwdin's projections of the states", "program": "our DFT code", "known_error": "In our tests on 61 crystals, our DFT code and VASP agreed within 0.05 eV on a centre and 1 point on a share nine times in ten, but another choice of orbitals often changes a share by 10 to 60% of itself, and typically moves a centre by 0.1 eV, or by 0.3 for an early metal's d and 0.7 for a metal's p."}, "notes": ["Our DFT code projects the states on free atoms' orbitals, made orthogonal by Löwdin's method, and our own script averages over energy, so counts and shares are approximate.", "A shell's centre is the mean energy of the middle 80% of its filled states, over all its element's atoms, and its marks are the means around their 10% and 90% points. Its count includes its share of the bonds, so a formally empty shell has one too.", "Energies are from the Fermi level, and states are counted down to −12 eV, or −17 for Al 3p, Te 5s and Te 5p. A shell may have gaps between its marks, so its centre is a mean and needn't be a level. Weight in a distant band can pull a mark far out, and the centre too.", "Densities of states are of both spins, and are converged to about 5%, except beside narrow peaks and in dips. Those at the Fermi level are averaged over about 0.1 eV, so beside a steep edge they take in its tail.", "The rest of the states lies in shells that aren't named, such as most elements' outer s, or in no orbital, as between the atoms. Most metals' empty p shells aren't projected on, so their neighbours' counts and shares take in part of that weight.", "These states are calculated without spin–orbit coupling, which would split Te 5p."], "values": {"filled_shells": {"Ni 3d": {"electrons_per_atom": 9.0, "centre_eV": -2.59, "lower_mark_eV": -4.4, "upper_mark_eV": -1.3}, "Al 3p": {"electrons_per_atom": 2.2, "centre_eV": null, "lower_mark_eV": null, "upper_mark_eV": -1.7}, "Te 5s": {"electrons_per_atom": 1.8, "centre_eV": -11.88, "lower_mark_eV": -13.2, "upper_mark_eV": -6.1}, "Te 5p": {"electrons_per_atom": 4.2, "centre_eV": -3.81, "lower_mark_eV": -6.5, "upper_mark_eV": -1.2}}, "states_at_the_fermi_level_per_eV_per_atom": 0.21, "mean_states_per_eV_per_atom_in_ranges_from_the_fermi_level": {"−1.5 to 0 eV": 0.46, "−0.3 to 0 eV": 0.22, "0 to 0.3 eV": 0.16, "0 to 1.5 eV": 0.24}, "shares_at_the_fermi_level_percent": {"Ni 3d": 44, "Te 5p": 31, "Al 3p": 16, "Te 5s": 1, "the rest": 8}, "states_at_the_fermi_level_per_eV_per_atom_of_its_element": {"Ni 3d": 0.28, "Al 3p": 0.1, "Te 5s": 0.004, "Te 5p": 0.2}}, "structure": {"cell": {"a": 4.032, "c": 25.077}, "sites": [["Ni", "3a", 0, 0, 0], ["Ni", "3a", 0, 0, 0.386], ["Al", "3a", 0, 0, 0.0956], ["Al", "3a", 0, 0, 0.6908], ["Te", "3a", 0, 0, 0.2826], ["Te", "3a", 0, 0, 0.4881]], "relaxed_in": "r²SCAN+rVV10", "starting_structure": "a calculated one from the Alexandria database"}, "ground_state": {"method": "r²SCAN+rVV10", "program": "our DFT code", "energy_above_hull_meV_per_atom": 22, "magnetic_order": "none"}, "notes_on_the_results": {"notes": ["Part of Al 3p lies far down, among the s bands, which pull its lower mark down to −11.5 eV, and can pull its centre too, which comes out at −5.23 eV, so neither is given as a value.", "Within 1.5 eV of the Fermi level the density of states, per eV and atom and averaged over about 0.1 eV, is highest (1.05) at the lower end of that range. Within 1.5 eV of the Fermi level it is lowest (0.15) at +0.40 eV."]}, "run_times": {"this_property": ["Our DFT code, r²SCAN+rVV10 single point with density of states (6 atoms, 10×10×10 k-mesh, 19×19×19 k-mesh for the density of states): 45 s on 16 vCPUs (AMD EPYC)."]}}